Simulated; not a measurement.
{"formula": "MgIrO4", "space_group": "Pnc2", "property": "plasma frequency and Fermi velocity", "method": {"name": "r²SCAN", "program": "The DFT code and BoltzTraP2 26.3.1", "known_error": "In our tests on 28 metals, its plasma frequencies missed the measured ones by 13% in the median and were mostly too high, most of all in the magnets Fe and FeSn, at 1.7 and 2.6 times the measured."}, "notes": ["BoltzTraP2 interpolated the bands from 600 irreducible k-points. The sums over the Fermi surface are at 300 K, without spin–orbit coupling. The plasma frequency is Drude's, unscreened. All electrons are taken to have one mean free path λ, which isn't calculated. Correlations that make electrons heavier are left out.", "These are the figures of the magnetic order that is given, and can change much with that order.", "The remaining notes are on the crystal's structure and ground state.", "Without a U, r²SCAN can turn an insulating oxide or halide with moments into a metal.", "The magnetic orders were compared without spin–orbit coupling, which is strong on Ir, and can change which is lowest.", "r²SCAN can give a metal moments that are too large, or that the real one lacks, and can choose the wrong order."], "caution": "Some of these results are doubtful; see the notes after them.", "values": {"plasma_frequency_eV": 0.63, "rms_fermi_velocity_1e5_m_per_s": 1.39, "resistivity_times_mean_free_path_1e-16_ohm_m2": 192, "lowest_plasma_frequency_eV": 0.43, "highest_plasma_frequency_eV": 0.71, "resistivity_times_mean_free_path_along_best_axis_1e-16_ohm_m2": 153, "resistivity_times_mean_free_path_along_worst_axis_1e-16_ohm_m2": 363}, "structure": {"cell": {"a": 5.171, "b": 4.481, "c": 5.521}, "sites": [["Mg", "2a", 0, 0, 0], ["Ir", "2b", 0.5, 0, 0.2959], ["O", "4c", 0.1894, 0.2141, 0.2828], ["O", "4c", 0.3434, 0.745, 0.542]], "relaxed_in": "r²SCAN", "starting_structure": "a calculated one from the Alexandria database"}, "ground_state": {"method": "r²SCAN", "program": "dft", "energy_above_hull_meV_per_atom": 53, "magnetic_order": "antiferromagnetic"}, "notes_on_the_results": {"notes": ["The plasma frequency is 0.71 eV along c, 0.71 along b and 0.43 along a, with a root mean square of 0.63.", "The resistivity times λ is 153 × 10⁻¹⁶ Ω m² along c, 157 along b and 363 along a, with a harmonic mean of 192.", "In this method it has few carriers, whose number rests on a slight overlap of the bands, so these figures are only rough.", "The remaining notes are on the crystal's structure and ground state.", "A non-collinear magnetic order, of which none was calculated, is likely to be lower.", "In its magnetic order, a distortion shifts atoms by up to 0.01 Å, which is averaged out in the structure that is given.", "Spin–orbit coupling takes the ground state's density of states at the Fermi level from 0.10 to 0.15 per eV per atom."]}, "run_times": {"this_property": ["r²SCAN single point with band energies, 6 runs (24 atoms, 360 k-points, spin-polarised): from 68 s (bands at 86 k-points) to 1.7 min (bands at 320 k-points) on 16 vCPUs (AMD EPYC), summing to 8.8 min.", "BoltzTraP2, band interpolation and Boltzmann transport, 3 runs (24 atoms, 12 bands): from 3 s (86 irreducible k-points) to 5 s (600 irreducible k-points) on 4 vCPUs (AMD EPYC), summing to 11 s.", "Together these used 2.3 vCPU-hours."]}}